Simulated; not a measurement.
{"formula": "YZrCu", "space_group": "Cmcm", "property": "Bader charges", "method": {"name": "r²SCAN, with Bader's analysis of the density", "program": "our DFT code", "known_error": "In our tests on over 100 crystals, our DFT code's and VASP's mean charges of an element differed by 0.01 e in the median, and by about 0.3 e at most, in perchlorates, where our DFT code's match a calculation with all the electrons."}, "notes": ["A Bader charge is not an oxidation state: in a salt it's usually smaller, and in an alloy it also counts how the atoms share the space.", "Our own script averages the atoms' charges, and gives any maximum of the density on a bond between two like atoms of a non-metal or metalloid to those atoms.", "Electrons between the atoms, as in an electride, count as an atom's unless the density has a maximum there."], "structure": {"cell": {"a": 3.406, "b": 17.425, "c": 4.432}, "sites": [["Y", "4c", 0, 0.0947, 0.25], ["Zr", "4c", 0, 0.2873, 0.25], ["Cu", "4c", 0, 0.458, 0.25]], "relaxed_in": "r²SCAN", "starting_structure": "a calculated one from the Alexandria database"}, "values": {"mean_charges_e": {"Y": 1.45, "Zr": -0.24, "Cu": -1.21}, "mean_basin_volumes_Å3": {"Y": 16.9, "Zr": 27.0, "Cu": 21.9}}, "ground_state": {"method": "r²SCAN", "program": "our DFT code", "energy_above_hull_meV_per_atom": 96, "magnetic_order": "none"}, "run_times": {"this_property": ["Our DFT code, r²SCAN single point with Bader charges (6 atoms, 640 k-points): 45 s on 4 vCPUs (Intel Xeon)."]}}